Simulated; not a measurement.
{"formula": "C18H24N2O4", "space_group": "P-1", "property": "electric field gradients and quadrupole couplings", "method": {"name": "r²SCAN+rVV10", "program": "dft", "known_error": "In our tests on 74 crystals, 83 quadrupole couplings of various elements lay typically 10% from the measured ones, and within 25% four times in five, though small ones can be far off."}, "notes": ["The gradients are for atoms at rest. Vzz is the tensor's principal value of largest size. A coupling is the size of eQVzz/h, for the isotope's tabulated quadrupole moment Q (Stone, IAEA, INDC(NDS)-0833, 2021). A site's number counts its element's sites in the structure's order.", "Our tests had no ²H, and no ¹⁴N in a molecule. Where water or a CH₃, NH₃ or NH₄ group turns, a measured coupling is an average, and can be far smaller.", "The remaining notes are on the crystal's structure and ground state.", "In a crystal of molecules, the gap in r²SCAN+rVV10 was typically 35 to 45% narrower than by G₀W₀ in our tests."], "caution": "Some of these results are doubtful; see the notes after them.", "values": {"sites": {"C1": {"Vzz_1e21_V_per_m2": 0.74, "asymmetry": 0.85}, "C2": {"Vzz_1e21_V_per_m2": -0.61, "asymmetry": 0.82}, "C3": {"Vzz_1e21_V_per_m2": 0.61, "asymmetry": 0.22}, "C4": {"Vzz_1e21_V_per_m2": 3.91, "asymmetry": 0.21}, "C5": {"Vzz_1e21_V_per_m2": 2.72, "asymmetry": 0.15}, "C6": {"Vzz_1e21_V_per_m2": 3.98, "asymmetry": 0.83}, "C7": {"Vzz_1e21_V_per_m2": 3.17, "asymmetry": 0.1}, "C8": {"Vzz_1e21_V_per_m2": 2.85, "asymmetry": 0.72}, "C9": {"Vzz_1e21_V_per_m2": 3.14, "asymmetry": 0.75}, "H1": {"Vzz_1e21_V_per_m2": 2.81, "asymmetry": 0.04, "isotope": "2H", "quadrupole_coupling_size_MHz": 0.194, "highest_NQR_line_MHz": 0.148}, "H2": {"Vzz_1e21_V_per_m2": 2.73, "asymmetry": 0.04, "isotope": "2H", "quadrupole_coupling_size_MHz": 0.189, "highest_NQR_line_MHz": 0.143}, "H3": {"Vzz_1e21_V_per_m2": 2.71, "asymmetry": 0.02, "isotope": "2H", "quadrupole_coupling_size_MHz": 0.187, "highest_NQR_line_MHz": 0.141}, "H4": {"Vzz_1e21_V_per_m2": 2.82, "asymmetry": 0.03, "isotope": "2H", "quadrupole_coupling_size_MHz": 0.195, "highest_NQR_line_MHz": 0.148}, "H5": {"Vzz_1e21_V_per_m2": 2.87, "asymmetry": 0.06, "isotope": "2H", "quadrupole_coupling_size_MHz": 0.199, "highest_NQR_line_MHz": 0.152}, "H6": {"Vzz_1e21_V_per_m2": 2.78, "asymmetry": 0.03, "isotope": "2H", "quadrupole_coupling_size_MHz": 0.192, "highest_NQR_line_MHz": 0.145}, "H7": {"Vzz_1e21_V_per_m2": 2.73, "asymmetry": 0.02, "isotope": "2H", "quadrupole_coupling_size_MHz": 0.189, "highest_NQR_line_MHz": 0.143}, "H8": {"Vzz_1e21_V_per_m2": 2.71, "asymmetry": 0.06, "isotope": "2H", "quadrupole_coupling_size_MHz": 0.187, "highest_NQR_line_MHz": 0.143}, "H9": {"Vzz_1e21_V_per_m2": 2.75, "asymmetry": 0.04, "isotope": "2H", "quadrupole_coupling_size_MHz": 0.19, "highest_NQR_line_MHz": 0.145}, "H10": {"Vzz_1e21_V_per_m2": 2.84, "asymmetry": 0.07, "isotope": "2H", "quadrupole_coupling_size_MHz": 0.197, "highest_NQR_line_MHz": 0.151}, "H11": {"Vzz_1e21_V_per_m2": 1.8, "asymmetry": 0.19, "isotope": "2H", "quadrupole_coupling_size_MHz": 0.124, "highest_NQR_line_MHz": 0.099}, "H12": {"Vzz_1e21_V_per_m2": 2.72, "asymmetry": 0.05, "isotope": "2H", "quadrupole_coupling_size_MHz": 0.188, "highest_NQR_line_MHz": 0.143}, "O1": {"Vzz_1e21_V_per_m2": -14.7, "asymmetry": 0.07, "isotope": "17O", "quadrupole_coupling_size_MHz": 9.1, "highest_NQR_line_MHz": 2.73}, "O2": {"Vzz_1e21_V_per_m2": 12.3, "asymmetry": 0.15, "isotope": "17O", "quadrupole_coupling_size_MHz": 7.62, "highest_NQR_line_MHz": 2.28}, "N": {"Vzz_1e21_V_per_m2": -7.77, "asymmetry": 0.2, "Vzz_axis": "at 58° to its shortest bond (to C)", "isotope": "14N", "quadrupole_coupling_size_MHz": 3.84, "highest_NQR_line_MHz": 3.07}}}, "structure": {"cell": {"a": 6.765, "b": 6.911, "c": 10.494, "alpha": 77.27, "beta": 72.81, "gamma": 60.89}, "sites": [["C", "2i", 0.0547, 0.4367, 0.1681], ["C", "2i", 0.0712, 0.056, 0.5035], ["C", "2i", 0.1653, 0.9738, 0.6298], ["C", "2i", 0.1909, 0.5519, 0.1714], ["C", "2i", 0.2258, 0.7052, 0.0676], ["C", "2i", 0.2856, 0.0938, 0.6522], ["C", "2i", 0.2886, 0.5087, 0.2805], ["C", "2i", 0.352, 0.8078, 0.0775], ["C", "2i", 0.412, 0.619, 0.2825], ["H", "2i", 0.0254, 0.606, 0.7307], ["H", "2i", 0.027, 0.9858, 0.719], ["H", "2i", 0.0351, 0.7633, 0.5003], ["H", "2i", 0.0807, 0.4603, 0.8876], ["H", "2i", 0.1553, 0.7469, 0.9794], ["H", "2i", 0.1691, 0.2816, 0.1201], ["H", "2i", 0.2158, 0.0243, 0.4158], ["H", "2i", 0.2659, 0.3934, 0.3653], ["H", "2i", 0.2899, 0.7973, 0.6295], ["H", "2i", 0.3792, 0.9279, 0.9977], ["H", "2i", 0.4312, 0.1081, 0.7832], ["H", "2i", 0.4867, 0.5938, 0.3669], ["O", "2i", 0.3174, 0.2411, 0.5746], ["O", "2i", 0.3531, 0.0218, 0.7675], ["N", "2i", 0.4435, 0.7673, 0.1833]], "relaxed_in": "r²SCAN+rVV10", "starting_structure": "a measured one from the Crystallography Open Database"}, "ground_state": {"method": "r²SCAN+rVV10", "program": "dft", "energy_above_hull_meV_per_atom": 131, "magnetic_order": "none"}, "notes_on_the_results": {"notes": ["By Löwdin's projections, N's p orbital along the axis of Vzz holds 1.54 electrons, and the two across it 1.19 each on average. These counts move charge from anions to cations, so they compare only between sites with like neighbours, and to about 0.03 electron. In our tests such counts followed large changes of a gradient, but not always those of about 10%.", "Where the asymmetry is near 1, Vzz's sign and axis say little.", "The remaining notes are on the crystal's structure and ground state.", "Its volume ends 8% smaller than in the measured structure from which it began. The calculation leaves out thermal and zero-point expansion.", "The crystal's relaxation began in space group P1 with 48 atoms in the primitive cell, and ended within 0.03 Å of the higher symmetry of space group P-1."]}, "run_times": {"this_property": ["r²SCAN+rVV10 single point with electric field gradients (48 atoms, 108 k-points): 33 s on 16 vCPUs (AMD EPYC).", "r²SCAN+rVV10 single point (48 atoms, 108 k-points): 39 s on 16 vCPUs (AMD EPYC).", "Together these used 19 vCPU-minutes."]}}